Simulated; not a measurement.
{"formula": "Rh2CoGa", "space_group": "P4/mmm", "property": "magnetic ground state among collinear orders", "method": {"name": "r²SCAN", "program": "dft", "known_error": "On metals of V to Ni other than oxides and halides in our tests, it told rightly whether a magnet has a net moment or is an antiferromagnet in 82 of 96, made strong magnets' net moments 14% too large on average, and gave moments to 13 of 22 that have no magnetic order. Its competing phases and elements may have used any of our builds. Put on one zero, their energies agreed within 0.13 meV per atom in nine of ten, but about one magnetic run in fifty ended in another state."}, "notes": ["The moments are spins alone, and a site's is that within a sphere whose radius is about 0.4 of its atom's shortest bond.", "Moments that are too large can reverse the polarisation's sign, as they do in iron.", "r²SCAN puts the magnetic metals Cr, Fe and Co too low in energy beside many of their compounds, so one that has been made can seem unstable, most of all where that element is among its competing phases.", "In our tests r²SCAN made most magnetic metals' net moments too large, a few by over half. A weak moment can be several times too large, and even a large one may not be real."], "caution": "Some of these results are doubtful; see the notes after them.", "structure": {"cell": {"a": 2.94, "c": 6.092}, "sites": [["Rh", "2g", 0, 0, 0.254], ["Co", "1c", 0.5, 0.5, 0], ["Ga", "1d", 0.5, 0.5, 0.5]], "relaxed_in": "r²SCAN", "starting_structure": "a calculated one from the Alexandria database"}, "values": {"magnetic_order": "ferromagnetic", "kind_of_order_is_decided_in_this_method": true, "net_moment_μB_per_formula_unit": 3.13, "magnetisation_T": 0.69, "site_moments_μB": {"Rh": 0.49, "Co": 2.29}, "spin_polarisation_at_fermi_level_percent": -74, "list_of_orders": [{"order": "parallel spins", "energy_meV_per_magnetic_atom": 0}, {"order": "spins opposed in none of the Co–Co pairs at 2.94 Å and half at 6.10 Å", "energy_meV_per_magnetic_atom": 36}, {"order": "spins opposed in none of the Co–Co pairs at 2.94 Å and all at 6.10 Å", "energy_meV_per_magnetic_atom": 52}, {"order": "spins opposed in 1/4 of the Co–Co pairs at 2.94 Å and none at 6.10 Å", "energy_meV_per_magnetic_atom": 113}, {"order": "spins opposed in all of the Co–Co pairs at 2.94 Å and none at 6.10 Å", "energy_meV_per_magnetic_atom": 158}]}, "ground_state": {"method": "r²SCAN", "program": "dft", "energy_above_hull_meV_per_atom": 48}, "notes_on_the_results": {"notes": ["By their coarse meshes of k-points, the list's energies can be several meV off.", "The polarisation is averaged over about 0.1 eV, and is negative since it favours the minority spin.", "Another structure of this formula, one built by analogy with a form of Rh₂NiGa, in space group Fm-3m, lies 24 meV per atom below the crystal.", "This is the lowest state found from 11 collinear starts. The list's distances and energies, per Co, are from rougher runs with fewer k-points, on the structure relaxed from parallel spins. With the two compared states relaxed and with the full k-points, the best other state of short period (spins opposed in none of the pairs at 2.94 Å and all at 6.10 Å) lies 50 meV per Co higher. An order that turns over less often, as with two layers up and two down, or unevenly, as with one spin in four, lies closer to parallel spins, at +36 meV per Co in the rougher runs, but isn't counted as the best other state. The list leaves out further states, from +127 up."]}}